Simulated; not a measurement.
{"formula": "CaNiCu2", "space_group": "R-3m", "property": "electric field gradients and quadrupole couplings", "method": {"name": "r²SCAN", "program": "our DFT code", "known_error": "In our tests on 74 crystals, 83 quadrupole couplings of various elements lay typically 10% from the measured ones, and within 25% four times in five, though small ones can be far off."}, "notes": ["The gradients are for atoms at rest. Vzz is the tensor's principal value of largest size. A coupling is the size of eQVzz/h, for the isotope's tabulated quadrupole moment Q (Stone, IAEA, INDC(NDS)-0833, 2021). A site's number counts its element's sites in the structure's order."], "caution": "Some of these results are doubtful; see the notes after them.", "values": {"sites": {"Ca1": {"Vzz_1e21_V_per_m2": 3.85, "asymmetry": 0.0, "isotope": "43Ca", "quadrupole_coupling_size_MHz": 3.8, "highest_NQR_line_MHz": 0.814}, "Ca2": {"Vzz_1e21_V_per_m2": 0.27, "asymmetry": 0.0, "isotope": "43Ca", "quadrupole_coupling_size_MHz": 0.269, "highest_NQR_line_MHz": 0.058}, "Ni1": {"Vzz_1e21_V_per_m2": -2.66, "asymmetry": 0.0, "isotope": "61Ni", "quadrupole_coupling_size_MHz": 10.4, "highest_NQR_line_MHz": 5.22}, "Ni2": {"Vzz_1e21_V_per_m2": -0.61, "asymmetry": 0.0, "isotope": "61Ni", "quadrupole_coupling_size_MHz": 2.39, "highest_NQR_line_MHz": 1.19}, "Cu": {"Vzz_1e21_V_per_m2": -4.45, "asymmetry": 0.95, "Vzz_axis": "at 36° to its shortest bond (to Ni)", "isotope": "63Cu", "quadrupole_coupling_size_MHz": 23.7, "highest_NQR_line_MHz": 13.5}}}, "structure": {"cell": {"a": 5.061, "c": 24.57}, "sites": [["Ca", "3a", 0, 0, 0], ["Ca", "6c", 0, 0, 0.1411], ["Ni", "3b", 0, 0, 0.5], ["Ni", "6c", 0, 0, 0.3322], ["Cu", "18h", 0.1657, 0.8343, 0.4135]], "relaxed_in": "r²SCAN", "starting_structure": "a calculated one from the Open Quantum Materials Database"}, "ground_state": {"method": "r²SCAN", "program": "our DFT code", "energy_above_hull_meV_per_atom": 18, "magnetic_order": "none"}, "notes_on_the_results": {"notes": ["By Löwdin's projections, Cu's d orbitals hold 9.75 electrons, and dxy + dx²−y² − (dxz + dyz)/2 − dz² is +0.02, with z along the axis of Vzz. These counts move charge from anions to cations, so they compare only between sites with like neighbours, and to about 0.03 electron. A positive imbalance makes Vzz more positive, but uneven p orbitals, which aren't counted, often outweigh it.", "The gradient at Ni1 and Ni2 is less sure than the known error says. In our repeats of gradients over 0.3 × 10²¹ V/m² that passed our other checks, our DFT code's and VASP's sizes differed by over a quarter at 17 of 48 sites of Ni and 12 of 44 of Ir, against 4% of all others.", "At Ca1, Ca2, Ni1 and Ni2, a coarser mesh of k-points may change the gradient by up to a quarter, or by 0.04 × 10²¹ V/m² where it is small.", "Where the asymmetry is near 1, Vzz's sign and axis say little."]}, "run_times": {"this_property": ["Our DFT code, r²SCAN single point with electric field gradients (12 atoms, 1,323 k-points): 21 s on 16 vCPUs (AMD EPYC).", "Our DFT code, r²SCAN single point with electric field gradients (12 atoms, 500 k-points): 36 s on 4 vCPUs (AMD EPYC).", "Our DFT code, r²SCAN single point (12 atoms, 500 k-points): 39 s on 4 vCPUs (AMD EPYC).", "Together these used 11 vCPU-minutes."]}}